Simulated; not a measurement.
{"formula": "CaZnOSe", "space_group": "P6_3mc", "property": "large polarons", "method": {"name": "r²SCAN, by Fröhlich's model and Feynman's solution of it, from the band masses, the Born charges and the vibrations at Γ", "program": "dft", "known_error": "In our tests on six simple semiconductors and halides, the electrons' coupling lay within 20% of the value that follows from measurements in five (listed by Devreese, arXiv:cond-mat/0004497) and was half of it in CuCl (whose measured phonon we took from memory), and holes, edges of d or f bands and compounds of Pb, Bi or Po weren't tested."}, "notes": ["Spin–orbit coupling is left out. Where an edge is made of the levels of Se, other than s levels, it can change that carrier's mass severalfold, and the other values change with the mass.", "Masses are in electron masses, at the polar phonons' energy from each band edge, and α is the Fröhlich coupling. The model leaves out short-range forces, which can trap a carrier whatever its α.", "The remaining notes are on the crystal's structure and ground state.", "The gap in r²SCAN is typically 20 to 30% too narrow, by our tests."], "values": {"electron_frohlich_coupling": 1.02, "electron_polaron_binding_meV": 43, "electron_polaron_mass_m_e": 0.28, "hole_frohlich_coupling": 1.87, "hole_polaron_binding_meV": 81, "hole_polaron_mass_m_e": 1.3, "mean_longitudinal_polar_phonon_meV": 42}, "structure": {"cell": {"a": 3.862, "c": 11.58}, "sites": [["Ca", "2b", "1/3", "2/3", 0], ["Zn", "2a", 0, 0, 0.2161], ["O", "2a", 0, 0, 0.0522], ["Se", "2b", "1/3", "2/3", 0.3035]], "relaxed_in": "r²SCAN", "starting_structure": "a calculated one, made by putting other elements into a structure from the Materials Project or the Crystallography Open Database and relaxing it with the learned potential PET-OMat"}, "ground_state": {"method": "r²SCAN", "program": "dft", "energy_above_hull_meV_per_atom": 24, "magnetic_order": "none"}, "notes_on_the_results": {"notes": ["ε∞ is 4.89 and ε₀ is 11.1, and 1/ε∞ − 1/ε₀, as a mean over directions, is 0.115. The longitudinal polar modes that screen most lie between 26 and 72 meV.", "Electrons, at Γ: the conductivity mass is 0.23, and α uses ⟨√m⟩² = 0.23. Summed over the polar modes, α is 1.02, and with a mean phonon of 42 meV the length √(ħ/2mω) is 19.8 Å. The polaron is bound by 43.3 meV, and its mass is 0.28.", "Holes, at Γ: the conductivity mass is 0.86, and α uses ⟨√m⟩² = 0.75, over 2 bands. Summed over the polar modes, α is 1.87, and with a mean phonon of 42 meV the length √(ħ/2mω) is 11.0 Å. The polaron is bound by 80.7 meV, and its mass is 1.3. With the band's anisotropy, the coupling is taken to add to the polaron's mass as α = 2.15 would in a round band. The bands' mixing, which is left out, would make the polaron heavier. By direction and band, the masses run from about 0.16 to 3.1 or more, so one mass stands for them only roughly."]}, "run_times": {"this_property": ["r²SCAN DFPT Γ-point phonons, permittivity and Born charges with their ground state (8 atoms, 147 k-points, further k-points of its own for the field's response): 30 s on 16 vCPUs (AMD EPYC).", "r²SCAN single point with band energies (8 atoms, 72 k-points, bands at 42 k-points): 10 s on 4 vCPUs (AMD EPYC).", "Together these used 8.7 vCPU-minutes."]}}